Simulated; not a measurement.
{"formula": "SrMg2BiSb", "space_group": "P3m1", "property": "large polarons", "method": {"name": "r²SCAN+rVV10, by Fröhlich's model and Feynman's solution of it, from the band masses, the Born charges and the vibrations at Γ, with the response to a field in r²SCAN", "program": "dft", "known_error": "In our tests on six simple semiconductors and halides, the electrons' coupling lay within 20% of the value that follows from measurements in five (listed by Devreese, arXiv:cond-mat/0004497) and was half of it in CuCl (whose measured phonon we took from memory), and holes, edges of d or f bands and compounds of Pb, Bi or Po weren't tested."}, "notes": ["Spin–orbit coupling is left out. Where an edge is made of the levels of Bi or Sb, other than s levels, it can change that carrier's mass severalfold, and the other values change with the mass.", "Masses are in electron masses, at the polar phonons' energy from each band edge, and α is the Fröhlich coupling. The model leaves out short-range forces, which can trap a carrier whatever its α.", "The remaining notes are on the crystal's structure and ground state.", "Without spin–orbit coupling, the gap in r²SCAN+rVV10 of a compound of Pb, Bi or Po can be far wider than the real one, as it is in PbTe and Bi₂Te₃.", "With spin–orbit coupling a gap in r²SCAN+rVV10 is usually too narrow, so it needn't be nearer the real one than the gap without."], "caution": "Some of these results are doubtful; see the notes after them.", "values": {"electron_frohlich_coupling": 0.631, "electron_polaron_binding_meV": 15, "electron_polaron_mass_m_e": 0.36, "hole_frohlich_coupling": 0.585, "hole_polaron_binding_meV": 14, "hole_polaron_mass_m_e": 0.49, "mean_longitudinal_polar_phonon_meV": 23}, "structure": {"cell": {"a": 4.753, "c": 7.875}, "sites": [["Sr", "1a", 0, 0, 0], ["Mg", "1b", "1/3", "2/3", 0.3668], ["Mg", "1c", "2/3", "1/3", 0.6203], ["Bi", "1b", "1/3", "2/3", 0.743], ["Sb", "1c", "2/3", "1/3", 0.2532]], "relaxed_in": "r²SCAN+rVV10", "starting_structure": "a calculated one from the Open Quantum Materials Database"}, "ground_state": {"method": "r²SCAN+rVV10", "program": "dft", "energy_above_hull_meV_per_atom": 2, "magnetic_order": "none"}, "notes_on_the_results": {"notes": ["ε∞ is 9.28 and ε₀ is 14.5, and 1/ε∞ − 1/ε₀, as a mean over directions, is 0.0386. The longitudinal polar modes that screen most lie between 14 and 31 meV.", "Electrons, at M: the conductivity mass is 0.31, and α uses ⟨√m⟩² = 0.43. Summed over the polar modes, α is 0.63, and with a mean phonon of 23 meV the length √(ħ/2mω) is 19.7 Å. The polaron is bound by 14.6 meV, and its mass is 0.36. With the band's anisotropy, the coupling adds to the polaron's mass, to first order, as α = 0.88 would in a round band. By direction and band, the masses run from about 0.13 to 1.6 or more, so one mass stands for them only roughly.", "Holes, at Γ: the conductivity mass is 0.44, and α uses ⟨√m⟩² = 0.37, over 3 bands. Summed over the polar modes, α is 0.59, and with a mean phonon of 23 meV the length √(ħ/2mω) is 21.1 Å. The polaron is bound by 13.5 meV, and its mass is 0.49. By direction and band, the masses run from about 0.087 to 1.3 or more, so one mass stands for them only roughly.", "Each band within 0.12 eV of an edge is calculated out to 0.4 Å⁻¹ from it, and interpolated smoothly between the calculated directions. The conductivity mass is from the carriers' mean squared speed in those bands, by Boltzmann's weights. Their kT is set to two fifths of the phonons' energy, so that a parabolic band's current would be carried at that energy.", "For the coupling and the range of masses, a band is taken as a parabola in each direction, which understates α and the polaron's mass where it flattens further out. Where it doesn't reach the phonons' energy, the parabola is fitted where it comes nearest to that, and is rough. In the coupling, a split-off band counts by its Boltzmann factor at 300 K, or is left out if it's over 0.04 eV away and flat in some direction. A polaron's mass is the conductivity mass times the factor that Feynman's whole solution gives for the ellipsoid that best fits its band.", "With so narrow a calculated gap, ε∞ and a light band's mass can be far off, and the polarons' values with them."]}, "run_times": {"this_property": ["r²SCAN+rVV10 finite-difference Γ-point phonons with their ground state (5 atoms, 144 k-points): 27 s on 16 vCPUs (AMD EPYC).", "r²SCAN DFPT permittivity and Born charges with their ground state (5 atoms, 144 k-points, 847-point k-mesh for the density and further k-points of its own for the field's response): 1.7 min on 4 vCPUs (AMD EPYC).", "r²SCAN+rVV10 single point with band energies, 2 runs (5 atoms, 75 k-points): 13 s (bands at 98 k-points) and 13 s (bands at 56 k-points) on 4 vCPUs (AMD EPYC).", "Together these used 16 vCPU-minutes."]}}